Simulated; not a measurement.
{"formula": "Ti3O3N2", "space_group": "Cm", "property": "point defect", "of": {"defect": "C on N's site", "site": ["N", "2a", 0.5591, 0, 0.3649]}, "method": {"name": "r²SCAN supercell at one k-point, searched from several starting structures in PBEsol, relaxed in VASP, given its energies by single points in our DFT code, corrected for its size, and set against HSE06's band edges", "program": "VASP 6.6.1 for the supercells' structures, with our DFT code for their energies, our DFT code for the band edges and the permittivity, and pydefect 0.10.1 for the correction", "known_error": "Twenty-four acceptors' levels were 0.26 eV from measured ones on average, and mostly too deep; formation energies were 0.5 eV off for Schottky and Frenkel pairs, nearly all in halides, and a like calculation of neutral oxygen vacancies was 0.8 eV off. All those tests but the oxygen vacancies' had VASP's energies for the supercells, and not our DFT code's. The cells weren't relaxed again in our DFT code, which would usually change the energies only slightly."}, "notes": ["No charge more positive than +3 was calculated, though it may reach one, so a level may be missing, and the formation energy too high. Only the nearest neighbours are listed, so longer bonds may be left out. In such a compound of Ti, HSE06's gap may be too wide as well as too narrow, and the levels' depths err with it. The edges' error also passes into the formation energies of charged states, and of those with a shallow or localised carrier.", "The remaining notes are on the crystal's structure and ground state.", "The gap in r²SCAN is typically 20 to 30% too narrow, by our tests."], "caution": "Some of these results are doubtful; see the notes after them.", "values": {"host_band_gap_eV": 2.98, "stable_charges": [3, -1], "further_charges_may_be_stable": true, "transition_levels": [{"charges": "+3/-1", "above_valence_band_eV": 1.72, "below_conduction_band_eV": 1.26}], "formation_energy_with_fermi_level_at_valence_band_top_eV": {"+3": null, "+2": null, "+1": 2.64, "0": 4.3, "-1": 5.3}, "formation_energy_with_fermi_level_in_mid_gap_eV": null, "growth_for_these_energies": {"chemical_potentials_from_elements_at_0_K_eV": {"C": 0.0, "N": 0.0}, "in_equilibrium_with": ["the phases into which the crystal would decompose, in its place", "elemental C"]}}, "structure": {"cell": {"a": 9.812, "b": 3.777, "c": 9.899, "beta": 90.57}, "sites": [["Ti", "2a", 0, 0, 0], ["Ti", "2a", 0.0079, 0, 0.3932], ["Ti", "2a", 0.0652, 0, 0.6951], ["Ti", "2a", 0.675, 0, 0.1936], ["Ti", "2a", 0.7204, 0, 0.4966], ["Ti", "2a", 0.73, 0, 0.8882], ["O", "2a", 0.1121, 0, 0.1842], ["O", "2a", 0.5503, 0, 0.0184], ["O", "2a", 0.6155, 0, 0.6898], ["O", "2a", 0.8186, 0, 0.3256], ["O", "2a", 0.909, 0, 0.8215], ["O", "2a", 0.9099, 0, 0.559], ["N", "2a", 0.1694, 0, 0.8663], ["N", "2a", 0.1708, 0, 0.5209], ["N", "2a", 0.5591, 0, 0.3649], ["N", "2a", 0.8192, 0, 0.0599]], "relaxed_in": "r²SCAN", "starting_structure": "a calculated one from the Alexandria database"}, "ground_state": {"method": "r²SCAN", "program": "our DFT code", "energy_above_hull_meV_per_atom": 36, "magnetic_order": "none"}, "notes_on_the_results": {"notes": ["Charges from +3 to −1 were calculated, in a supercell of 80 atoms whose images lie 9.8 Å apart. There, at one mean-value k-point, away from Γ, VASP relaxed 17 defect structures with PBEsol, and then, with r²SCAN, the best at each charge that the defect held. A relaxation stops, often at its first step in the second functional, once it is predicted to gain under 4 meV more in the first or 8 meV in the second, and that gain is counted. One that runs out of steps may have up to 50 meV left. The size correction (after Kumagai and Oba) uses a static permittivity of 26 to 57 by axis. Of three sites it is on the one that is lowest at a charge of −1, by 0.07 and 0.40 eV in PBEsol. Its other charges were started only there, and on another site its levels may differ. Of the four sites that N has, only three were calculated.", "Aligned by the mean electrostatic potential, HSE06's valence-band top lies 0.41 eV below r²SCAN's, and its conduction-band bottom 0.51 eV above r²SCAN's, whose gap is 2.06 eV with the supercell's settings. Unless it is said below, a deep level stays put while those edges move, so its depth changes by that edge's shift.", "The formation energies and levels are from single points in our DFT code with r²SCAN, at the same k-point, on the structures that VASP relaxed: the perfect cell's and the defect's at charges of +3, +2, +1, 0 and −1. The elements' energies are our DFT code's too, as the chemical potentials are. The structures, the spins and the orbitals that decide which states count are VASP's. So are r²SCAN's own gap and band edges above.", "The level (+3/−1) takes more than one electron at once, but a charge between may be stable, so a negative U isn't shown.", "At a charge of −1, it has 4 Ti at 1.99 to 2.04 Å, where N had 4 Ti at 1.97 to 2.05 Å. At a charge of +3, it has 1 N at 1.30 Å and 2 Ti at 2.00 to 2.09 Å, where N had 4 Ti at 1.97 to 2.05 Å (of which 2 Ti are now 2.51 to 2.54 Å away), and lies 0.7 Å off the site, and one N atom has moved 0.7 Å towards the defect's site.", "By these energies the crystal can't form from N₂ and O₂ at 1000 K and 1 bar (−1.03 eV for N and −1.10 eV for O), so, of the growths that its competing phases allow, the one that needs the least of those gases is taken, whether or not it is the best. These energies put the crystal 36 meV per atom above its competing phases of other formulas, so it is taken as level with them, which narrows the chemical potentials' range or fixes them.", "With the Fermi level near enough to the valence-band top its energy is below zero, so it would form until it had pushed the Fermi level back.", "With two or more holes, this defect may have a lower structure than the search found, since the atoms around it can then bond or move in more ways than were tried. So the values that this is likeliest to change aren't given, and the others are for the structures that were found.", "The remaining notes are on the crystal's structure and ground state.", "Another structure of this formula, one from the Materials Project in space group Cm too but with its atoms arranged differently, lies 26 meV per atom below the crystal."]}, "run_times": {"this_property": ["Our DFT code, r²SCAN single point (16 atoms, 48 k-points): 12 s on 4 vCPUs (AMD EPYC).", "Our DFT code, HSE06 single point with band energies (16 atoms, 60 k-points, bands at 4 k-points): 2.1 min on 16 vCPUs (AMD EPYC).", "Our DFT code, r²SCAN single point with band energies (16 atoms, 108 k-points, bands at 4 k-points): 21 s on 4 vCPUs (AMD EPYC).", "Our DFT code, r²SCAN DFPT Γ-point phonons, permittivity and Born charges with their ground state (16 atoms, 80 k-points, further k-points of its own for the field's response): 61 s on 16 vCPUs (AMD EPYC).", "pydefect, finite-size charge corrections, 18 runs: 2 to 3 s each on 4 vCPUs, summing to 37 s.", "Our DFT code, r²SCAN single point, 6 runs (80 atoms, 1 k-point): from 25 s (charged cell) to 65 s (spin-polarised) on 4 vCPUs (Intel Xeon), summing to 3.6 min.", "Its runs, timed or not, include those on the perfect crystal, and any on an element, but not those behind its hull of competing phases."]}}